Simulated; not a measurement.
{"title": "Sc in place of Ga, by its depth in GaN(10-10)", "sort": "surface segregation", "process": "epitaxy on GaN from the vapour, or its doping, pretreatment or contamination", "equation": "Sc (deep) + Ga (shallow) → Sc (shallow) + Ga (deep)", "surface": "GaN(10-10): the unreconstructed m-plane. It is clean.", "series": [{"series": "surface segregation, as the dopant changes (its sublattice: cation sites; crystal: GaN; face: (10-10); cover: none)", "what_changes": "the dopant", "here": "Sc"}, {"series": "surface segregation, as the face changes (dopant: Sc; its sublattice: cation sites; crystal: GaN; cover: none)", "what_changes": "the face", "here": "(10-10)"}, {"series": "surface segregation, as the crystal changes (dopant: Sc; its sublattice: cation sites; face: (10-10); cover: none)", "what_changes": "the crystal", "here": "GaN"}], "method": {"slab": "The slab has 10 atomic layers, and was built at the bulk's r²SCAN+rVV10 lattice constants. Its lowest two layers are held, as is the underside's ending of H. The top's reconstruction and cover were chosen, and weren't tested against others. The dopant was relaxed from the lattice's sites. No other form, such as an interstitial, was searched for. For this record DFT relaxed all but the 48 held atoms of the slab's 176 (Ga₇₉ScN₈₀H₁₆), in a periodic cell of 12.71 by 10.35 Å at 90° (1.32 nm²) that is 25 Å high.", "dft": "Plane-wave PAW DFT in our DFT code, with a cutoff of 510 eV (around which the plane waves fade out), a 2×2 mesh of k-points shifted from Γ by 0.5 and 0.5 of a step, Gaussian smearing of 0.02 eV and a dipole correction. Structures were converged on r²SCAN+rVV10's own forces, to 0.03 eV/Å unless a doubt says otherwise, by our optimiser, in which a learned potential only chooses the next point. Each energy is then a single point with a search for lower electronic states, magnetic ones included. The values in HSE06-D3(BJ), rev-vdW-DF2, RPBE and ωB97M-V are such single points on r²SCAN+rVV10's structures, and not those methods' own minima or saddles. RPBE has no dispersion term, so can put a state that dispersion binds, as it does a large adsorbed molecule, far too high.", "search": "Each slab was relaxed by DFT from the built lattice, with no search for rebuilt forms, so a lower form may exist."}, "known_errors": ["This sort of step missed our check against measurements. Against 6 measured segregation enthalpies on Si(001) and Ge(001), r²SCAN+rVV10 was off by 0.29 eV on average (53% of their mean size), and too low in 4. On the same structures the error was 0.30 eV (53%) in HSE06-D3(BJ), 0.26 eV (47%) in rev-vdW-DF2, 0.28 eV (51%) in RPBE. Of 9 differences over 0.3 eV between those cases, r²SCAN+rVV10 had the right sign in 8, and was off by 0.39 eV (72%) on average. The references are all one laboratory's, from growth that may not have reached equilibrium, and no compound was checked.", "On our structures, mostly of non-metals, VASP's single points repeated 133 of r²SCAN+rVV10's barriers to 0.008 eV on average (1% of their mean size), and 159 reaction energies to 0.012 eV (1%). A finer k-mesh moved such values by under 0.01 eV on average (under 1%), and by 0.17 eV at most.", "Segregation energies can depend more on the k-mesh than that average, where the dopant gives a carrier. A dopant can also give its carrier to the surface's own states, and its energy then needn't have levelled off by the deep reference's layer.", "Energies are electronic ones, extrapolated to no smearing, with no zero-point, thermal or entropy terms and no spin–orbit coupling. They hold for this slab and coverage, and the slab's size wasn't varied for this case."], "values": [{"quantity": "segregation energy to the top atomic layer", "definition": "The neutral slab's energy with the Sc atom there, less that with it in the sixth atomic layer, so it's negative where the shallower site is favoured. There is one Sc atom to 132 Å² of the face, so neither state is the dilute bulk's.", "eV": {"r²SCAN+rVV10": -0.59, "HSE06-D3(BJ)": -0.43, "rev-vdW-DF2": -0.54, "RPBE": -0.52, "ωB97M-V": -0.54}, "agreement": "The slab's 4 methods with dispersion agree on the sign, and span 0.16 eV, or 27% of r²SCAN+rVV10's value. RPBE, without dispersion, has the same sign as r²SCAN+rVV10."}, {"quantity": "segregation energy to the second atomic layer", "definition": "As for the value before, at this site.", "eV": {"r²SCAN+rVV10": -0.17, "HSE06-D3(BJ)": -0.12, "rev-vdW-DF2": -0.16, "RPBE": -0.13, "ωB97M-V": -0.17}, "agreement": "The slab's 4 methods with dispersion agree on the sign, and span 0.05 eV, or 29% of r²SCAN+rVV10's value. RPBE, without dispersion, has the same sign as r²SCAN+rVV10."}, {"quantity": "segregation energy to the third atomic layer", "definition": "As for the value before, at this site.", "eV": {"r²SCAN+rVV10": -0.08, "HSE06-D3(BJ)": -0.04, "rev-vdW-DF2": -0.08, "RPBE": -0.08, "ωB97M-V": -0.06}, "agreement": "The slab's 4 methods with dispersion agree on the sign, and span 0.04 eV. RPBE, without dispersion, has the same sign as r²SCAN+rVV10."}, {"quantity": "segregation energy to the fourth atomic layer", "definition": "As for the value before, at this site.", "eV": {"r²SCAN+rVV10": 0.01, "HSE06-D3(BJ)": 0.01, "rev-vdW-DF2": 0.01, "RPBE": 0.01, "ωB97M-V": 0.0}, "agreement": "The slab's 4 methods with dispersion span 0.01 eV."}], "states": {"about": "All of these are r²SCAN+rVV10's, unless a key names another method. An atom's number is its place in the cell, and a bonded neighbour is any atom within about 1.3 times the sum of the covalent radii, which at a saddle can be a mere contact. A slab's gap and edges are those of the whole thin slab at its k-points, surface states and underside included, so they aren't the material's own. Those points omit Γ, so they can overstate even the slab's gap, and serve only to compare states. The dipole is the whole cell's, and is positive where its positive end is on top.", "each": [{"state": "Sc in the top atomic layer", "formula": "Ga₇₉ScN₈₀H₁₆", "forms_relaxed_by_dft": 1, "bonded_neighbours_Å": {"Sc2": "N6 1.93, N23 2.07, N22 2.07"}, "bader_charges_e": {"Sc2": 1.87}, "gap_eV": {"r²SCAN+rVV10": 2.7, "HSE06-D3(BJ)": 3.48}, "band_edges_from_the_vacuum_eV": {"r²SCAN+rVV10": {"highest_filled": -5.55, "lowest_empty": -2.84}, "HSE06-D3(BJ)": {"highest_filled": -5.93, "lowest_empty": -2.45}}, "dipole_e_Å": 0.48, "positions_Å": "Sc2 4.77 2.48 19.63; N6 4.77 4.40 19.38; N22 3.14 1.91 18.49; N23 6.39 1.91 18.49"}, {"state": "Sc in the second atomic layer", "formula": "Ga₇₉ScN₈₀H₁₆", "forms_relaxed_by_dft": 1, "bonded_neighbours_Å": {"Sc18": "N14 2.00, N13 2.00, N22 2.08, N46 2.15"}, "bader_charges_e": {"Sc18": 1.89}, "gap_eV": {"r²SCAN+rVV10": 2.71, "HSE06-D3(BJ)": 3.55}, "band_edges_from_the_vacuum_eV": {"r²SCAN+rVV10": {"highest_filled": -6.02, "lowest_empty": -3.31}, "HSE06-D3(BJ)": {"highest_filled": -6.43, "lowest_empty": -2.89}}, "dipole_e_Å": 0.11, "positions_Å": "N13 1.49 -0.73 19.52; N14 4.86 -0.73 19.52; Sc18 3.18 -0.05 18.69; N22 3.18 2.02 18.53; N46 3.18 -0.67 16.63"}, {"state": "Sc in the third atomic layer", "formula": "Ga₇₉ScN₈₀H₁₆", "forms_relaxed_by_dft": 1, "bonded_neighbours_Å": {"Sc34": "N54 2.04, N53 2.04, N38 2.06, N22 2.16"}, "bader_charges_e": {"Sc34": 1.89}, "gap_eV": {"r²SCAN+rVV10": 2.7, "HSE06-D3(BJ)": 3.53}, "band_edges_from_the_vacuum_eV": {"r²SCAN+rVV10": {"highest_filled": -5.94, "lowest_empty": -3.24}, "HSE06-D3(BJ)": {"highest_filled": -6.33, "lowest_empty": -2.81}}, "dipole_e_Å": 0.17, "positions_Å": "N22 3.18 1.88 18.76; Sc34 3.18 2.50 16.70; N38 3.18 4.56 16.67; N53 1.50 1.90 15.69; N54 4.85 1.90 15.69"}, {"state": "Sc in the fourth atomic layer", "formula": "Ga₇₉ScN₈₀H₁₆", "forms_relaxed_by_dft": 1, "bonded_neighbours_Å": {"Sc50": "N47 2.04, N46 2.04, N78 2.07, N54 2.08"}, "bader_charges_e": {"Sc50": 1.9}, "gap_eV": {"r²SCAN+rVV10": 2.72, "HSE06-D3(BJ)": 3.56}, "band_edges_from_the_vacuum_eV": {"r²SCAN+rVV10": {"highest_filled": -6.02, "lowest_empty": -3.3}, "HSE06-D3(BJ)": {"highest_filled": -6.43, "lowest_empty": -2.87}}, "dipole_e_Å": 0.12, "positions_Å": "N46 3.07 -0.69 16.74; N47 6.46 -0.69 16.74; Sc50 4.77 -0.06 15.79; N54 4.77 2.01 15.75; N78 4.77 -0.69 13.81"}, {"state": "Sc in the sixth atomic layer", "formula": "Ga₇₉ScN₈₀H₁₆", "forms_relaxed_by_dft": 1, "bonded_neighbours_Å": {"Sc82": "N110 2.05, N78 2.05, N77 2.05, N86 2.07"}, "bader_charges_e": {"Sc82": 1.9}, "gap_eV": {"r²SCAN+rVV10": 2.72, "HSE06-D3(BJ)": 3.55}, "band_edges_from_the_vacuum_eV": {"r²SCAN+rVV10": {"highest_filled": -6.0, "lowest_empty": -3.29}, "HSE06-D3(BJ)": {"highest_filled": -6.41, "lowest_empty": -2.86}}, "dipole_e_Å": 0.12, "positions_Å": "N77 1.48 -0.69 13.99; N78 4.87 -0.69 13.99; Sc82 3.18 -0.06 13.02; N86 3.18 2.01 12.99; N110 3.18 -0.69 11.07"}]}, "run_times": ["r²SCAN+rVV10 relaxation in our DFT code, with the learned potential PET-MAD choosing the steps, 5 runs (176 atoms): 287 to 455 s each on 16 vCPUs (Intel Xeon).", "r²SCAN+rVV10 single point in our DFT code, with a search for lower electronic states, 5 runs (176 atoms): 241 to 956 s each on 16 vCPUs (AMD EPYC, Intel Xeon).", "rev-vdW-DF2 single point in our DFT code, with a search for lower electronic states, 5 runs (176 atoms): 152 to 446 s each on 16 vCPUs (AMD EPYC, Intel Xeon).", "RPBE single point in our DFT code, with a search for lower electronic states, 5 runs (176 atoms): 154 to 435 s each on 16 vCPUs (Intel Xeon).", "HSE06-D3(BJ) single point in our DFT code, with a search for lower electronic states, 5 runs (176 atoms): 837 to 1,597 s each on 32 vCPUs (Intel Xeon).", "ωB97M-V single point in our DFT code, with a search for lower electronic states, 5 runs (176 atoms): 3,896 to 7,058 s each on 32 vCPUs (AMD EPYC 9755, Intel Xeon)."]}